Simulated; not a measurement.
{"formula": "La5Nb2O12", "space_group": "C2/m", "property": "effective masses", "method": {"name": "r²SCAN without spin–orbit coupling or phonons, as the bare bands' conductivity masses, averaged over each edge's carriers at 300 K", "program": "The DFT code and BoltzTraP2 26.3.1"}, "notes": ["A carrier's mass is the harmonic mean over directions.", "The distance to the next band is the least at one k-point, among the states within 0.1 eV of the edge.", "The moments are held in their order, which a real crystal may have lost at 300 K. Another order, even of nearly the same energy, can halve or double a heavy mass.", "Values are capped at 50 mₑ. A heavier mass is only rough, and the interpolation's noise can make it far too light.", "The remaining notes are on the crystal's structure and ground state.", "r²SCAN can choose the wrong magnetic order, or give one to a crystal that really has none."], "caution": "Some of these results are doubtful; see the notes after them.", "values": {"electron_mass_mₑ": 15, "electron_masses_by_direction_mₑ": {"along c": 8.8, "along b": 13, "normal to the bc plane": "over 50"}, "electron_density_of_states_mass_mₑ": 12, "effective_density_of_conduction_states_at_300_K_per_cm3": 1.1e+21, "distance_to_the_next_conduction_band_of_its_spin_eV": 0.24, "hole_mass_mₑ": 27, "hole_masses_by_direction_mₑ": {"along b": 10, "along c": "over 50", "normal to the bc plane": "over 50"}, "hole_density_of_states_mass_mₑ": 14, "effective_density_of_valence_states_at_300_K_per_cm3": 1.4e+21, "distance_to_the_next_valence_band_of_its_spin_eV": 2.3}, "structure": {"cell": {"a": 12.963, "b": 6.119, "c": 7.856, "beta": 107.49}, "sites": [["La", "2a", 0, 0, 0], ["La", "4i", 0.3078, 0, 0.1408], ["La", "4i", 0.3084, 0, 0.6691], ["Nb", "4h", 0, 0.2334, 0.5], ["O", "4i", 0.0016, 0, 0.6853], ["O", "4i", 0.4989, 0, 0.6722], ["O", "8j", 0.1561, 0.2495, 0.0789], ["O", "8j", 0.1577, 0.261, 0.5776]], "relaxed_in": "r²SCAN", "starting_structure": "a calculated one from the Alexandria database"}, "ground_state": {"method": "r²SCAN", "program": "dft", "energy_above_hull_meV_per_atom": 12, "magnetic_order": "antiferromagnetic"}, "notes_on_the_results": {"notes": ["Electrons: 8.83 mₑ along c, 12.7 along b and 470 normal to the bc plane, with a harmonic mean of 15.4. Their density-of-states mass, with all bands and valleys, is 12.4 mₑ. At the edge's own wavevector, the next band of its spin lies 0.24 eV higher. Among the states within 0.1 eV of the edge, that vertical distance is no smaller.", "Holes: 10.1 mₑ along b, 75 along c and 860 normal to the bc plane, with a harmonic mean of 26.5. Their density-of-states mass, with all bands and valleys, is 14.4 mₑ. At the edge's own wavevector, the next band of its spin lies 2.44 eV lower. Among the states within 0.1 eV of the edge, that vertical distance falls to about 2.30 eV.", "The gap of these bands, 1.00 eV, is well under HSE06's, 1.85, so their edges may be other states than the real ones, or have other shapes.", "The magnetic cell is twice as large as the crystal's primitive cell. That folds the bands, so the next band can be the same one, brought from another wavevector.", "The remaining notes are on the crystal's structure and ground state.", "Where a spin is spread over several atoms, as here, the gap in r²SCAN was typically about half of HSE06's in our tests."], "on_the_method": {"known_error": "We have no test on magnets or on bands as narrow as its electrons' and holes', whose masses depend strongly on the functional, and whose real carriers often hop as small polarons."}}, "run_times": {"this_property": ["r²SCAN single point with band energies, 4 runs (38 atoms, 108 k-points, spin-polarised): from 3.1 min (bands at 58 k-points) to 4.9 min (bands at 301 k-points) on 16 vCPUs (AMD EPYC), summing to 17 min.", "BoltzTraP2, band interpolation and Boltzmann transport (38 atoms, 6 bands, 319 irreducible k-points): 3 s on 4 vCPUs (AMD EPYC).", "Together these used 4.4 vCPU-hours."]}}